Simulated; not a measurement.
{"subject": "Diffusion of one Mo adatom on bare anatase TiO₂(101)", "series": ["Adatoms on bare anatase TiO₂(101), in which the adatom changes", "Mo adatoms on bare faces of compounds and semiconductors, in which the substrate changes"], "substrate": "The cell has Ti₄₈O₉₆ and one adatom, in 11.33 × 10.25 Å at 90°, and is 28.3 Å high. The slab was cut from the bulk crystal, with 4 corrugated layers, of which the lowest is held. Its back is bare. Its lattice constants are r²SCAN+rVV10's. The clean slab was relaxed in each semilocal method, also from one random shake, which found nothing lower by over 0.02 eV.", "method": {"r²SCAN+rVV10": "Plane-wave PAW in the DFT code, with a cutoff of 570 eV (the middle of a smooth one), 2 × 2 k-points shifted off Γ, Gaussian smearing of 0.01 eV extrapolated to zero, and a dipole correction. Spin is collinear, with a free moment. Each site and saddle is converged to 0.03 eV/Å on DFT's own forces, and each saddle's DFT curvature along its path is negative or nearly zero, unless a doubt says otherwise. Forces had an SCF tolerance of 1e-6 eV an atom, which is looser than the default. Each energy had the default, and the program's search for lower electronic states.", "rev-vdW-DF2": "Converged in the same way in the same cell, with a cutoff of 510 eV. r²SCAN+rVV10's points didn't give its barriers, so it had a search of its own, from those paths.", "PBEsol": "Converged in the same way in the same cell, with a cutoff of 510 eV. r²SCAN+rVV10's points didn't give its barriers, so it had a search of its own, from those paths.", "HSE06+D3(BJ)": "Single points on r²SCAN+rVV10's structures, at 510 eV, with the search for lower electronic states. D3 has its published weights, under which its coefficients can jump along a path, so the barriers are HSE06's without it. Only each route's highest saddle was repeated.", "search": "The learned potential PET-MAD-S v1.6.0, corrected to this case's 256 r²SCAN+rVV10 points, proposed the structures. From 14 unlike places it found 7 sites and traced 18 paths between sites. Exchange with the surface's atoms isn't covered. Every energy here is DFT's, but which sites a saddle joins, and the stability of each point in other directions, rest on that corrected potential. One more round let routes stop at minima beneath the surface that lie above the lowest site, and gave no clearly lower route on the corrected potential.", "left_out": "The energies have no zero-point or thermal part, and no spin–orbit coupling. The cell is neutral, and the surface has no defects but those named."}, "known_errors": ["Against 87 measured barriers on flat faces, mostly of metals, r²SCAN+rVV10's median error is 26% (0.08 eV), more often too high than too low, which misses our mark of 20%. Between cases that share an adatom or a substrate and differ by over 0.1 eV, it has the right order in 169 of 186 pairs, with a mean error of 47% of the mean difference. The measurements have errors too, and those of different laboratories sometimes differ severalfold. Only 9 of them aren't on metals (Ge(001), Si(001), TiO2(110), graphene), and there the median error is 31% (0.09 eV), or 26% in PBEsol.", "Against 26 measured adsorption energies of metal atoms, nearly all on metals, r²SCAN+rVV10's median error is 26% (0.53 eV; always guessing the measured median gives 15%), and it binds too strongly in 21. That misses our mark of 10%.", "A harder search from other starts, begun on another potential, was made for 19 random cases of this sort (4 slower ones, on the less symmetric faces above all, had not ended, and may do worse). It changed 1 of 18 barriers by over 0.03 eV (+0.12 eV), and 3 more had a value in only one of the searches. Rearranged structures are only met by chance, and it met one over 0.1 eV below the usual search's lowest in 4 of those cases. In one its lowest site was 0.1 eV (3%) lower.", "Thicker or wider slabs of this sort weren't tried with an adatom."], "meanings": "An adsorption energy is from the clean slab and the free atom, and is negative where the atom binds. A barrier for hopping is the highest saddle on the lowest route that was found from the adatom's lowest site to a copy of it, less that site's energy. A structure counts as rearranged, and not as a site, if an atom of the slab has left its place, or if the adatom lies over 2 Å below where it would touch the slab from above (by covalent radii).", "doubts": ["Some of these results are doubtful; see the notes after them."], "energies_eV": {"adsorption energy": {"r²SCAN+rVV10": -2.585, "rev-vdW-DF2": -3.441, "PBEsol": -3.878, "HSE06+D3(BJ)": -2.248}, "adsorption energy in the rearranged structure": {"r²SCAN+rVV10": -3.137}}, "not_found": ["rev-vdW-DF2 has no barrier for hopping in the easiest direction, as it didn't converge on a saddle at the top of the path.", "PBEsol has no barrier for hopping in the easiest direction, as it didn't converge on a saddle at the top of the path.", "The barrier for hopping in the easiest direction isn't given in r²SCAN+rVV10 and HSE06, as r²SCAN+rVV10's lowest route runs below the site from which it starts, by 0.45 eV on the corrected potential, so the atom may be trapped on the way. That route's top lies 1.37 and 1.21 eV above the site.", "r²SCAN+rVV10 has no barrier for hopping in any other direction, as it didn't converge on a saddle at the top of the path.", "rev-vdW-DF2 has no barrier for hopping in any other direction, as the paths that were tried lead down into a rearranged structure.", "PBEsol has no barrier for hopping in any other direction, as it didn't converge on a saddle at the top of the path."], "agreement_between_methods": ["The adsorption energy spans 1.630 eV among these 4 methods, or 54% of their mean size.", "They agree on the sign of each energy that more than one of them gives."], "sites_and_saddles_in_r²SCAN+rVV10": {"lowest site": {"nearest_neighbours_A": "1 O at 1.97, 1 O at 1.99, 1 O at 2.04, 1 O at 2.15, 1 Ti at 2.49, 1 Ti at 2.54, 1 Ti at 2.94", "height_over_the_clean_slab's_outermost_atom_A": 0.08, "most_displaced_atom_of_the_slab": "O, by 0.43 Å", "adatom's_Bader_charge_e": 1.35, "adatom's_Hirshfeld_moment_muB": 0.96, "cell's_moment_muB": 2.0, "highest_filled_and_lowest_empty_level_at_the_sampled_k_points_from_the_vacuum_eV": {"r²SCAN+rVV10": [-4.32, -4.22], "HSE06+D3(BJ)": [-4.05, -3.78]}, "atoms_around_the_adatom_A": "Mo 0.00 0.00 0.00; O -0.29 1.47 -1.28; O -0.31 -1.89 -0.55; O 2.03 0.03 0.09; O -2.15 0.03 -0.03; Ti 1.68 -1.58 -0.95; Ti 1.68 1.16 -1.52; Ti -2.28 -1.60 -0.97; Ti -2.28 1.25 -1.60; O 1.79 -0.65 -2.48; O -2.23 -0.64 -2.45; O 1.61 3.00 -0.71; Ti -0.25 3.57 -0.91; O -2.15 3.03 -0.78; O 1.57 -3.51 -1.43; O 1.59 1.63 -3.51; O 3.56 1.62 -1.51"}, "saddle of the hop in the easiest direction, whose barrier isn't given": {"energy_over_the_lowest_site_eV": 1.372, "nearest_neighbours_A": "1 O at 1.90, 1 O at 2.04, 1 Ti at 2.60", "height_over_the_clean_slab's_outermost_atom_A": 0.87, "most_displaced_atom_of_the_slab": "O, by 0.82 Å", "adatom's_Bader_charge_e": 1.01, "adatom's_Hirshfeld_moment_muB": 2.72, "cell's_moment_muB": 2.0, "highest_filled_and_lowest_empty_level_at_the_sampled_k_points_from_the_vacuum_eV": {"r²SCAN+rVV10": [-4.41, -4.31], "HSE06+D3(BJ)": [-4.08, -3.87]}, "adatom's_rough_share_of_the_motion_along_the_path": 0.17, "atoms_around_the_adatom_A": "Mo 0.00 0.00 0.00; O 0.00 -1.88 -0.23; O 0.00 1.62 -1.23; Ti 0.00 -0.20 -2.59; O -1.85 0.15 -2.20; O 1.85 0.15 -2.20; Ti -1.93 2.15 -1.68; Ti 1.93 2.15 -1.68; Ti 0.00 -3.08 -1.62; O 0.00 -1.99 -3.09; O -3.76 -1.40 -0.86; O 3.76 -1.40 -0.86"}, "other site 1": {"energy_over_the_lowest_site_eV": 0.092, "nearest_neighbours_A": "1 O at 1.99, 2 O at 2.03, 2 O at 2.48, 1 Ti at 2.59, 2 Ti at 2.61", "height_over_the_clean_slab's_outermost_atom_A": 0.2, "most_displaced_atom_of_the_slab": "O, by 0.37 Å", "adatom's_Bader_charge_e": 1.34, "adatom's_Hirshfeld_moment_muB": 1.02, "highest_filled_and_lowest_empty_level_at_the_sampled_k_points_from_the_vacuum_eV": {"r²SCAN+rVV10": [-4.17, -4.07]}, "atoms_around_the_adatom_A": "Mo 0.00 0.00 0.00; O 0.00 0.42 -1.95; O -1.57 -1.27 -0.12; O 1.57 -1.27 -0.13; O -1.77 1.62 -0.62; O 1.78 1.62 -0.62; Ti 0.00 2.41 -0.96; Ti -1.91 -0.08 -1.77; Ti 1.92 -0.08 -1.77; O 0.00 -3.33 -0.93; Ti -1.91 -2.87 -1.07; Ti 1.91 -2.87 -1.07; O -1.98 -1.91 -2.56; O 1.99 -1.91 -2.56; O 0.00 4.02 -0.18; O -3.76 0.31 -1.52; O 3.76 0.31 -1.52; O 0.00 3.28 -2.57; O -1.96 0.33 -3.69; O 1.97 0.33 -3.69"}, "other site 2": {"energy_over_the_lowest_site_eV": 0.914, "nearest_neighbours_A": "1 O at 1.91, 1 O at 1.97, 1 Ti at 2.57", "height_over_the_clean_slab's_outermost_atom_A": 0.93, "most_displaced_atom_of_the_slab": "O, by 0.35 Å", "adatom's_Bader_charge_e": 1.08, "adatom's_Hirshfeld_moment_muB": 2.89, "cell's_moment_muB": 2.0, "highest_filled_and_lowest_empty_level_at_the_sampled_k_points_from_the_vacuum_eV": {"r²SCAN+rVV10": [-3.99, -3.89]}, "atoms_around_the_adatom_A": "Mo 0.00 0.00 0.00; O 0.00 -1.76 -0.74; O 0.00 1.51 -1.26; Ti 0.00 -0.58 -2.50; O 1.83 -0.06 -2.20; O -1.84 -0.06 -2.20; Ti 1.94 1.94 -1.77; Ti -1.94 1.94 -1.77; Ti 0.00 -3.33 -1.79; O 0.00 -2.34 -3.30; O 1.96 3.53 -0.92; O -1.97 3.53 -0.92; O 3.76 -1.63 -0.91"}, "other site 3": {"energy_over_the_lowest_site_eV": 1.279, "nearest_neighbours_A": "1 O at 1.87, 1 O at 2.10, 1 Ti at 2.68", "height_over_the_clean_slab's_outermost_atom_A": 0.94, "most_displaced_atom_of_the_slab": "O, by 1.14 Å, with its neighbours 1 Ti at 1.84, 1 Mo at 1.87 Å", "adatom's_Bader_charge_e": 0.98, "adatom's_Hirshfeld_moment_muB": 2.75, "cell's_moment_muB": 2.0, "highest_filled_and_lowest_empty_level_at_the_sampled_k_points_from_the_vacuum_eV": {"r²SCAN+rVV10": [-4.39, -4.28]}, "atoms_around_the_adatom_A": "Mo 0.00 0.00 0.00; O 0.00 -1.87 -0.04; O 0.00 1.70 -1.23; Ti 0.00 0.14 -2.68; O 1.87 0.43 -2.34; O -1.87 0.43 -2.34; Ti 0.00 -2.78 -1.63; Ti 1.93 2.39 -1.72; Ti -1.93 2.39 -1.72; O 0.00 -1.68 -3.12; O 3.74 -1.14 -0.94; O -3.74 -1.14 -0.94; O -1.92 -3.24 -1.61; O 1.92 -3.24 -1.61"}, "rearranged structure": {"energy_over_the_lowest_site_eV": -0.552, "nearest_neighbours_A": "1 O at 1.94, 1 O at 1.96, 2 O at 2.01, 1 O at 2.18, 1 Ti at 2.38", "height_over_the_clean_slab's_outermost_atom_A": -0.74, "most_displaced_atom_of_the_slab": "Ti, by 2.35 Å, with its neighbours 2 O at 1.93, 1 O at 1.99, 1 O at 2.02, 1 O at 2.03, 1 Mo at 2.38 Å", "adatom's_Bader_charge_e": 1.86, "adatom's_Hirshfeld_moment_muB": 0.01, "highest_filled_and_lowest_empty_level_at_the_sampled_k_points_from_the_vacuum_eV": {"r²SCAN+rVV10": [-4.76, -4.63]}, "atoms_around_the_adatom_A": "Mo 0.00 0.00 0.00; O 0.00 1.01 -1.66; O 0.00 1.84 0.68; O -1.92 -0.43 0.40; O 1.93 -0.43 0.39; O 0.01 -2.11 -0.56; Ti 0.00 -0.91 -2.20; Ti -1.97 -2.21 -0.48; Ti 1.98 -2.22 -0.47; Ti 0.00 2.99 -0.67; O -1.74 -1.64 -2.58; O 1.75 -1.64 -2.58; Ti -3.78 0.18 -0.03; Ti 3.79 0.18 -0.03; O -1.90 3.34 -0.67; O 1.91 3.34 -0.67; Ti 0.00 1.74 -3.62; O -1.97 -3.43 0.86; O 1.98 -3.44 0.86; O 0.00 -0.28 -4.12; O -3.69 1.09 -1.56; O 3.70 1.09 -1.56"}}, "in_the_other_searches": {"rev-vdW-DF2": {"lowest site": {"nearest_neighbours_A": "1 O at 1.97, 1 O at 1.98, 1 O at 2.02, 1 O at 2.15, 1 Ti at 2.51, 1 Ti at 2.55, 1 Ti at 2.95", "size_of_the_adatom's_moment_muB": 0.82}}, "PBEsol": {"lowest site": {"nearest_neighbours_A": "1 O at 1.96, 1 O at 1.97, 1 O at 2.01, 1 O at 2.13, 1 Ti at 2.50, 1 Ti at 2.54, 1 Ti at 2.92", "size_of_the_adatom's_moment_muB": 0.83}}}, "clean_surface": {"band_edges_on_a_Γ_centred_2x2_mesh_from_the_vacuum_eV": {"r²SCAN+rVV10": [-7.74, -4.99], "HSE06+D3(BJ)": [-8.47, -4.58]}, "the_same_at_the_k_points_of_the_adatom's_runs,_which_can_miss_the_edges": {"r²SCAN+rVV10": [-7.77, -4.86], "HSE06+D3(BJ)": [-8.5, -4.44]}}, "free_atom": {"moment_muB": {"r²SCAN+rVV10": 6.0, "rev-vdW-DF2": 6.0, "PBEsol": 6.0, "HSE06+D3(BJ)": 6.0}}, "notes_on_the_results": {"doubts": ["The search met a structure in which the atom has gone beneath the surface, or displaced or reacted with its atoms, and which is 0.55 eV lower in r²SCAN+rVV10, 0.78 eV lower in rev-vdW-DF2 and 0.82 eV lower in PBEsol. So any barriers are those of a metastable adatom, and the barrier to that structure, which wasn't calculated, may be lower.", "In r²SCAN+rVV10, rev-vdW-DF2 and PBEsol a path between sites that is lower than the hop leads down into a rearranged structure, on the corrected potential. It wasn't counted as a hop, so the atom may well sink or react before it hops, and no rates are given.", "At the lowest site the atom lies within the top layers, with six or more of their atoms around it, so it is no ordinary adatom.", "For the rearranged structure, the program warned in r²SCAN+rVV10 that it couldn't confirm the electronic state as the lowest.", "For the lowest site and saddle of the hop in the easiest direction, the program warned in HSE06+D3(BJ) that the gap may close between the k-points."]}, "run_times": ["r²SCAN+rVV10 relaxation of a clean slab (144 atoms): 575 s on 16 vCPUs (Intel Xeon).", "search for sites and paths on the learned potential PET-MAD-S v1.6.0 (145 atoms): 1,571 s on 16 vCPUs (AMD EPYC).", "r²SCAN+rVV10 single points that steer the search in the DFT code, 22 runs (145 atoms): 196 to 1,732 s each on 16 vCPUs (AMD EPYC, AMD EPYC 9755, Intel Xeon).", "search for sites and paths on the learned potential PET-MAD-S v1.6.0, corrected to the DFT points so far, 37 runs (145 atoms): 1,614 to 11,716 s each on 16 vCPUs (AMD EPYC, Intel Xeon).", "r²SCAN+rVV10 points that settle a minimum, and its search for lower states, in the DFT code, 6 runs (145 atoms): 1,659 to 7,796 s each on 16 vCPUs (AMD EPYC, AMD EPYC 9755, Intel Xeon, Intel Xeon Platinum 8488C).", "r²SCAN+rVV10 points that settle a saddle, and its search for lower states, in the DFT code, 27 runs (145 atoms): 625 to 14,563 s each on 16 vCPUs (AMD EPYC, AMD EPYC 9755, Intel Xeon, Intel Xeon 6975P-C, Intel Xeon Platinum 8488C).", "r²SCAN+rVV10 single point of a clean slab, with the search for lower states, in the DFT code (144 atoms): 631 s on 16 vCPUs (Intel Xeon).", "r²SCAN+rVV10 states of a free atom in the DFT code (1 atoms): 34 s on 8 vCPUs (AMD EPYC).", "r²SCAN+rVV10 single point of a clean slab, for its band edges, in the DFT code (144 atoms): 10 s on one H200.", "rev-vdW-DF2 relaxation of a clean slab, 2 runs (144 atoms): 95 to 493 s each on 16 vCPUs (AMD EPYC 9755, Intel Xeon).", "rev-vdW-DF2 single point of a clean slab, with the search for lower states, in the DFT code (144 atoms): 409 s on 16 vCPUs (Intel Xeon).", "rev-vdW-DF2 states of a free atom in the DFT code (1 atoms): 24 s on 8 vCPUs (AMD EPYC).", "rev-vdW-DF2 points that settle a minimum, and its search for lower states, in the DFT code, 2 runs (145 atoms): 785 to 868 s each on 16 vCPUs (Intel Xeon 6975P-C).", "rev-vdW-DF2 points that settle a saddle, and its search for lower states, in the DFT code (145 atoms): 938 s on 16 vCPUs (Intel Xeon 6975P-C).", "rev-vdW-DF2 single points that steer the search in the DFT code, 11 runs (145 atoms): 16 to 29 s each on one H100.", "rev-vdW-DF2 points that settle a saddle, and its search for lower states, in the DFT code, 16 runs (145 atoms): 55 to 282 s each on one H100.", "rev-vdW-DF2 points that settle a minimum, and its search for lower states, in the DFT code, 3 runs (145 atoms): 101 to 149 s each on one H100.", "PBEsol relaxation of a clean slab, 2 runs (144 atoms): 51 to 389 s each on 16 vCPUs (AMD EPYC 9755).", "PBEsol single point of a clean slab, with the search for lower states, in the DFT code (144 atoms): 182 s on 16 vCPUs (Intel Xeon 6975P-C).", "PBEsol states of a free atom in the DFT code (1 atoms): 13 s on 8 vCPUs (AMD EPYC).", "PBEsol points that settle a minimum, and its search for lower states, in the DFT code, 2 runs (145 atoms): 763 to 907 s each on 16 vCPUs (AMD EPYC 9755, Intel Xeon 6975P-C).", "PBEsol points that settle a saddle, and its search for lower states, in the DFT code (145 atoms): 1,468 s on 16 vCPUs (AMD EPYC 9755).", "PBEsol single points that steer the search in the DFT code, 10 runs (145 atoms): 15 to 28 s each on one H100.", "PBEsol points that settle a saddle, and its search for lower states, in the DFT code, 28 runs (145 atoms): 55 to 433 s each on one H100.", "PBEsol points that settle a minimum, and its search for lower states, in the DFT code, 2 runs (145 atoms): 69 to 164 s each on one H100.", "HSE06+D3(BJ) single point of a clean slab, with the search for lower states, in the DFT code (144 atoms): 79 s on one H100.", "HSE06+D3(BJ) states of a free atom in the DFT code (1 atoms): 25 s on 8 vCPUs (AMD EPYC).", "HSE06+D3(BJ) single point of a clean slab, for its band edges, in the DFT code (144 atoms): 15 s on one H100.", "HSE06+D3(BJ) single points, with the search for lower states, in the DFT code (145 atoms): 171 s on one H100."]}